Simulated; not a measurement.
{"molecule": "Ru(N2)", "what": "How (dinitrogen)ruthenium ionises, takes up an electron and breaks into ions, in the gas", "formula": "N2Ru", "ligands": {"N2": "dinitrogen"}, "about": "Each species is calculated as one molecule in vacuum, in its lowest form found. Molecules are chosen to fill series, and some have never been made.", "series": ["The ions of M(N2), in the gas", "The ions of RuL (L neutral), in the gas", "The ions of Ru(CO)ₙ(N2), in the gas", "Ions by the loss of N2 from M(N2), in the gas", "Ions by the loss of L from RuL (L neutral), in the gas", "Ions by the loss of N2 from Ru(CO)ₙ(N2), in the gas"], "method": {"program": "PySCF 2.15.1, with density fitting. Our own code converges most of its orbitals, by direct minimisation, moves the atoms, and does some of its sums in a faster order.", "structures": "Relaxed in ωB97X-D3(BJ) and def2-TZVP (def2-SVP on C and H past 12 atoms), with core potentials beyond Kr, and with diffuse s and p functions for an anion. Differences of its forces gave the harmonic vibrations. Hirshfeld's charges and spins rest on spherical, spin-restricted Hartree–Fock atoms in their ground configurations, with fractional fillings.", "search": "A neutral's shapes, conformers and spins were searched with the learned potential OrbMol-v2, and then with DFT. Each ion was relaxed in its likely spins, first in def2-SVP, from the neutral's structure, from forms that the potential proposed and, with up to 8 atoms, from stretched and bent ones. It's the lowest form that any start reached, even if its bonds changed. Other isomers weren't searched for, and may lie lower.", "energies": "Differences of single points on those structures, with all electrons and scalar relativity (X2C), in x2c-TZVPPall with diffuse s, p and d functions (on H, x2c-TZVPall with a diffuse s). Each electronic state is the lowest found in ωB97X-D3(BJ), and the other methods start from it. Open shells are unrestricted, and so is a singlet where that was found to lower it. The main method is ωB97M-V, whose VV10 term is added after convergence, and B2GP-PLYP is a double hybrid. Each species has the spin that is lowest in ωB97M-V, unless all three other functionals put another lower. PBE0, and r²SCAN more so, tend to spread a hole or an extra electron too widely, which makes such ions too stable. An anion counts only if it holds its electron, in ωB97M-V and at its own structure, since the energy of one that doesn't depends on the basis.", "CCSD(T)": "On BHandHLYP's determinant of the same state, in x2c-QZVPPall with diffuse s to f functions (on H, x2c-TZVPPall with diffuse s and p). The empty orbitals are cut to the natural ones with fillings over about 10⁻⁴, and MP2 adds the rest. The valence is correlated, with the outer core of groups 1 to 12 and the filled d shell of groups 13 and 14. It isn't extrapolated to a complete basis.", "shared_terms": "Every method's value includes the same spin–orbit shift, from two-component X2C with Boettger's screening, in a split-valence basis, with 30% exact and 70% non-collinear Slater exchange, whose spin part is scaled where a transition metal's spin would otherwise change. In tests that scaling itself lowered a state by up to 0.14 eV (2% of an ionisation energy), and which states had it isn't recorded. The shift can also miss much of a degenerate level's lowering, which matters most in small radicals of heavy metals. Adiabatic values and thresholds are for 0 K, with the same unscaled zero-point energies. Vertical ones have none. An affinity is positive where the anion lies below the neutral.", "neutrals_whose_search_was_refined_in_PBE0-D3(BJ)_in_dft": ["N2"]}, "checks_against_measurements": ["On 24 measured vertical ionisation energies of transition metals' compounds (d⁰ and d¹⁰ halides and oxides, metallocenes and two carbonyls), ωB97M-V is off by a mean of 0.22 eV (2.3%), which passes the limit of 5% that was set beforehand, as do its trends. It had no case like this one, so this counts as unchecked.", "On 23 measured adiabatic ionisation energies of transition metals' compounds (small oxides, carbonyls, Cp compounds and three monofluorides), ωB97M-V is off by a mean of 0.22 eV (2.9%), which passes the limit of 5% that was set beforehand, as do its trends. It had no case like this one, so this counts as unchecked.", "On 36 measured adiabatic electron affinities of transition metals' compounds (mostly oxides and carbonyls, with only two halides), ωB97M-V is off by a mean of 0.20 eV (9.8%), which passes the limit of 12% that was set beforehand, as do its trends. It had no case like this one, so this counts as unchecked.", "On 14 measured vertical detachment energies (two thirds of them of metal halides' closed-shell anions), ωB97M-V is off by a mean of 0.13 eV (2.7%), but that is too few to judge. It gave no value for 1 more. Its mean signed error is -2.0%, and its largest is 0.22 eV. Its differences between related molecules are 17% off, and 5 of the 5 that are clearly not zero have the right sign. The other methods' mean errors are PBE0-D3(BJ) 11.1% on 14, r²SCAN-D4 15.0% on 14, B2GP-PLYP-D3(BJ) 5.4% on 14, CCSD(T) 1.2% on 14.", "On 16 measured thresholds of dissociative ionisation (of halomethanes, three hydrides and three carbonyls), ωB97M-V is off by a mean of 0.25 eV (2.1%), which passes the limit of 3% that was set beforehand, as do its trends. It had no case like this one, so this counts as unchecked.", "Vertical affinities and the other thresholds have no check of their own."], "check_of_the_search": "120 of these molecules, of up to 25 atoms, were drawn at random and calculated again from other starts, with twice the search. Of 63 main-group ones, 59 kept their ionisation energies and adiabatic affinity within 0.05 eV (about 0.5% of an ionisation energy), and in 1 a value changed by over 0.2 eV or only one search found the ion. Of 57 with a transition metal, 54 kept their ionisation energies and adiabatic affinity within 0.05 eV (about 0.5% of an ionisation energy), and in none a value changed by over 0.2 eV or only one search found the ion.", "check_in_a_second_code": "Psi4 1.11 repeated ωB97M-V's single points for 56 small molecules drawn at random, from its own first guess and with no search for the electronic state. Of 99 adiabatic ionisation energies and affinities, 88 agree within 0.02 eV (about 0.2% of an ionisation energy, or 1% of an affinity), and 9 differ by over 0.1 eV. In 8 of those Psi4's total energies are the higher, as they would be if it stopped in a higher state. The median difference is 0.3 meV. ", "doubts": ["One determinant may give only part of the spin–orbit lowering of the free Ru, so thresholds that produce it may be too high.", "One determinant may give only part of the spin–orbit lowering of the free Ru⁺, so thresholds that produce it may be too high.", "One determinant may give only part of the spin–orbit lowering of the free Ru⁻, so thresholds that produce it may be too high.", "Some of these results are doubtful; see the notes after them."], "ionisation": {"vertical_ionisation_energy": {"eV": {"ωB97M-V": 7.15, "PBE0-D3(BJ)": 7.29, "r²SCAN-D4": 7.49, "B2GP-PLYP-D3(BJ)": 7.34, "CCSD(T)": 7.17}, "agreement": "They agree on its sign, and span 0.34 eV (5% of ωB97M-V's).", "of_which_eV": {"spin–orbit": 0.02}}, "adiabatic_ionisation_energy": {"eV": {"ωB97M-V": 6.81, "PBE0-D3(BJ)": 7.15, "r²SCAN-D4": 7.46, "B2GP-PLYP-D3(BJ)": 7.12, "CCSD(T)": 6.94}, "agreement": "They agree on its sign, and span 0.65 eV (10% of ωB97M-V's).", "of_which_eV": {"zero-point": -0.01, "spin–orbit": 0.01}}, "the_ion's_relaxation_from_the_neutral's_structure_in_ωB97M-V_eV": -0.32, "the_orbital_that_is_emptied_in_ωB97M-V": {"percent_on": {"Ru 4d": 99}, "rms_radius_Å": 1.1, "without_that_electron_it_is_a": "quartet"}}, "attachment": {"vertical_electron_affinity": {"eV": {"ωB97M-V": 0.67, "PBE0-D3(BJ)": 0.83, "r²SCAN-D4": 1.04, "B2GP-PLYP-D3(BJ)": 0.85, "CCSD(T)": 1.04}, "agreement": "They agree on its sign, and span 0.37 eV (55% of ωB97M-V's).", "of_which_eV": {"spin–orbit": 0.01}}, "adiabatic_electron_affinity": {"eV": {"ωB97M-V": 0.69, "PBE0-D3(BJ)": 0.91, "r²SCAN-D4": 1.16, "B2GP-PLYP-D3(BJ)": 0.95, "CCSD(T)": 1.16}, "agreement": "They agree on its sign, and span 0.47 eV (68% of ωB97M-V's).", "of_which_eV": {"zero-point": 0.0, "spin–orbit": 0.01}}, "anion's_vertical_detachment_energy": {"eV": {"ωB97M-V": 0.78, "PBE0-D3(BJ)": 0.92, "r²SCAN-D4": 1.13, "B2GP-PLYP-D3(BJ)": 0.94, "CCSD(T)": 1.16}, "agreement": "They agree on its sign, and span 0.38 eV (49% of ωB97M-V's).", "of_which_eV": {"spin–orbit": 0.01}}, "the_ion's_relaxation_from_the_neutral's_structure_in_ωB97M-V_eV": -0.02, "the_extra_electron's_orbital_in_the_relaxed_anion_in_ωB97M-V": {"percent_on": {"Ru 5s": 82, "Ru 4d": 9, "beyond the free atoms' filled and partly filled shells": 7}, "rms_radius_Å": 2.5, "without_that_electron_it_is_a": "triplet"}}, "breaking": {"a_threshold_is": "The least energy that an electron has to bring, for two parts at rest in their lowest forms. An ion can appear later than that, since no barrier or rate of breaking is calculated, and attachment happens only at the molecule's resonances, which aren't calculated either. A negative threshold means that the step gives out energy. To break a bond into neutrals or an ion pair, an electron usually has to excite the molecule first, which can take several eV more than the energy given. Only the breaks that are listed were calculated, and another, such as one within a ligand or the loss of H2 or HX, may need less.", "breaks": [{"parts": [{"species": "Ru", "name": "ruthenium atom", "spins": {"Ru": "quintet", "Ru⁺": "quartet", "Ru⁻": "quartet"}, "in_ωB97M-V_eV": {"adiabatic ionisation energy": 6.88, "adiabatic electron affinity": 0.95}}, {"species": "N2", "name": "nitrogen", "spins": {"N2": "singlet", "N2⁺": "doublet"}, "in_ωB97M-V_eV": {"adiabatic ionisation energy": 15.95}, "notes": ["No form of N2⁻ was found that holds its electron and lies less than 1 eV above N2, in ωB97X-D3(BJ) and without zero-point energy."]}], "thresholds": [{"bond dissociation energy at 0 K": "Ru(N2) → Ru + N2", "eV": {"ωB97M-V": 0.58, "PBE0-D3(BJ)": 0.69, "r²SCAN-D4": 0.96, "B2GP-PLYP-D3(BJ)": 0.72, "CCSD(T)": 0.45}, "agreement": "They agree on its sign, and span 0.51 eV (88% of ωB97M-V's).", "of_which_eV": {"zero-point": -0.06, "spin–orbit": 0.0}}, {"dissociative ionisation": "e⁻ + Ru(N2) → Ru⁺ + N2 + 2 e⁻", "eV": {"ωB97M-V": 7.46, "PBE0-D3(BJ)": 8.0, "r²SCAN-D4": 8.47, "B2GP-PLYP-D3(BJ)": 7.88, "CCSD(T)": 7.67}, "agreement": "They agree on its sign, and span 1.01 eV (14% of ωB97M-V's).", "of_which_eV": {"zero-point": -0.06, "spin–orbit": -0.15}, "dissociation_energy_of_Ru(N2)⁺_into_these_in_ωB97M-V_eV": 0.66}, {"dissociative ionisation": "e⁻ + Ru(N2) → Ru + N2⁺ + 2 e⁻", "eV": {"ωB97M-V": 16.54, "PBE0-D3(BJ)": 16.42, "r²SCAN-D4": 16.52, "B2GP-PLYP-D3(BJ)": 16.29, "CCSD(T)": 16.0}, "agreement": "They agree on its sign, and span 0.54 eV (3% of ωB97M-V's).", "of_which_eV": {"zero-point": -0.06, "spin–orbit": 0.0}, "dissociation_energy_of_Ru(N2)⁺_into_these_in_ωB97M-V_eV": 9.73}, {"dissociative attachment": "e⁻ + Ru(N2) → Ru⁻ + N2", "eV": {"ωB97M-V": -0.37, "PBE0-D3(BJ)": -0.08, "r²SCAN-D4": 0.12, "B2GP-PLYP-D3(BJ)": -0.14, "CCSD(T)": -0.57}, "agreement": "They disagree on its sign, and span 0.69 eV (186% of ωB97M-V's).", "of_which_eV": {"zero-point": -0.06, "spin–orbit": -0.01}, "dissociation_energy_of_Ru(N2)⁻_into_these_in_ωB97M-V_eV": 0.33}, {"ion pair": "e⁻ + Ru(N2) → Ru⁻ + N2⁺ + e⁻", "eV": {"ωB97M-V": 15.59, "PBE0-D3(BJ)": 15.65, "r²SCAN-D4": 15.68, "B2GP-PLYP-D3(BJ)": 15.43, "CCSD(T)": 14.97}, "agreement": "They agree on its sign, and span 0.71 eV (5% of ωB97M-V's).", "of_which_eV": {"zero-point": -0.06, "spin–orbit": -0.01}}]}], "notes": ["In ωB97M-V the lowest dissociative ionisation here is e⁻ + Ru(N2) → Ru⁺ + N2 + 2 e⁻, at 7.46 eV. It's the lowest in the other methods too."]}, "structures": [{"species": "Ru(N2)", "spin": "triplet", "⟨S²⟩_in_ωB97M-V": 2.01, "spins_relaxed": ["singlet", "triplet", "quintet"], "electronic_energies_of_other_low_spins_over_this_one_eV": {"singlet": {"ωB97M-V": 0.3, "PBE0-D3(BJ)": 0.33, "r²SCAN-D4": 0.38, "B2GP-PLYP-D3(BJ)": 0.33, "note": "This is a mixture of spins (⟨S²⟩ is 1.00 in ωB97M-V), so the pure singlet's gap may differ much. It's probably about twice as large."}}, "starts_relaxed": {"by the learned potential": 30, "by DFT": 18}, "in_ωB97X-D3(BJ)": {"parts": [{"part": "Ru", "count": 1, "Hirshfeld_charge_e": 0.15, "Hirshfeld_spin": 2.02}, {"part": "N2", "count": 1, "distances_Å": {"Ru–N": 1.875}, "Hirshfeld_charge_e": -0.15, "Hirshfeld_spin": -0.02}], "zero_point_energy_eV": 0.21, "harmonic_wavenumbers_cm⁻¹": "316 318 463 2292", "atoms_Å": "Ru 0.000 0.000 0.000; N -1.103 -1.485 -0.301; N -1.756 -2.365 -0.480"}}, {"species": "Ru(N2)⁺", "spin": "quartet", "⟨S²⟩_in_ωB97M-V": 3.75, "spins_relaxed": ["doublet", "quartet", "sextet"], "starts_relaxed": {"by the learned potential": 42, "by DFT": 13}, "in_ωB97X-D3(BJ)": {"parts": [{"part": "Ru", "count": 1, "Hirshfeld_charge_e": 0.83, "Hirshfeld_spin": 2.96}, {"part": "N2", "count": 1, "distances_Å": {"Ru–N": 2.115}, "Hirshfeld_charge_e": 0.17, "Hirshfeld_spin": 0.04}], "zero_point_energy_eV": 0.198, "harmonic_wavenumbers_cm⁻¹": "229 230 248 2480", "atoms_Å": "Ru 0.000 0.000 0.000; N -1.186 -1.713 -0.366; N -1.798 -2.596 -0.556"}}, {"species": "Ru(N2)⁻", "spin": "doublet", "⟨S²⟩_in_ωB97M-V": 1.14, "spins_relaxed": ["doublet", "quartet"], "electronic_energies_of_other_low_spins_over_this_one_eV": {"quartet": {"ωB97M-V": 0.33, "PBE0-D3(BJ)": 0.23, "r²SCAN-D4": 0.29, "B2GP-PLYP-D3(BJ)": 0.36}}, "starts_relaxed": {"by the learned potential": 18, "by DFT": 9}, "in_ωB97X-D3(BJ)": {"parts": [{"part": "Ru", "count": 1, "Hirshfeld_charge_e": -0.61, "Hirshfeld_spin": 1.08}, {"part": "N2", "count": 1, "distances_Å": {"Ru–N": 1.808}, "Hirshfeld_charge_e": -0.39, "Hirshfeld_spin": -0.08}], "zero_point_energy_eV": 0.208, "harmonic_wavenumbers_cm⁻¹": "349 351 514 2135", "atoms_Å": "Ru 0.000 0.000 0.000; N -1.047 -1.438 -0.323; N -1.699 -2.334 -0.525"}}], "notes_on_the_results": {"doubts": ["ωB97M-V is 0.62 eV from CCSD(T) for e⁻ + Ru(N2) → Ru⁻ + N2⁺ + e⁻ (and over 0.35 eV for the vertical electron affinity, the anion's vertical detachment energy, the adiabatic electron affinity and 1 more threshold), so the main value is unsure.", "CCSD(T) is unsure, since its triples move it by 0.61 eV for e⁻ + Ru(N2) → Ru⁺ + N2 + 2 e⁻.", "In ωB97M-V, Ru(N2)⁻ is a mixture of spins (⟨S²⟩ is 1.14, against 0.75 for a pure doublet), and no energy is corrected for that.", "In ωB97M-V, Ru(N2)⁻ at the neutral's structure is a mixture of spins (⟨S²⟩ is 1.26, against 0.75 for a pure doublet), and no energy is corrected for that."]}, "run_times": ["search over shapes, conformers and spins, with the learned potential OrbMol-v2 (3 atoms): 14 s on 4 vCPUs (Intel Xeon).", "ωB97X-D3(BJ) relaxations of a neutral species, with its vibrations, and its single points in four functionals and with spin–orbit coupling, and its ions at that structure, its Hartree–Fock orbitals and its dipole in small fields, in PySCF, 3 runs (1 to 3 atoms): 27 to 555 s each on 4 vCPUs (AMD EPYC, Intel Xeon).", "CCSD(T) in a quadruple-zeta basis, in PySCF, 3 runs (3 atoms): 126 to 565 s each on 8 vCPUs (AMD EPYC, Intel Xeon).", "search over the ions' shapes, conformers and spins, with the learned potential OrbMol-v2 (3 atoms): 33 s on 4 vCPUs (AMD EPYC).", "ωB97X-D3(BJ) relaxations of a cation, with its vibrations, and its single points in four functionals and with spin–orbit coupling, in PySCF, 3 runs (1 to 3 atoms): 27 to 249 s each on 4 vCPUs (AMD EPYC).", "ωB97X-D3(BJ) relaxations of an anion, with its vibrations, and its single points in four functionals and with spin–orbit coupling, in PySCF, 2 runs (1 to 3 atoms): 84 to 400 s each on 4 vCPUs (AMD EPYC).", "CCSD(T) in a quadruple-zeta basis, in PySCF, 5 runs (1 to 2 atoms): 12 to 47 s each on 4 vCPUs (AMD EPYC).", "ωB97X-D3(BJ) relaxations of an anion, in PySCF (2 atoms): 14 s on 4 vCPUs (AMD EPYC)."]}